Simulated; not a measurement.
{"formula": "CsGdHgSe3", "space_group": "Cmcm", "property": "relaxed structure and ground state", "method": {"name": "optB88-vdW", "program": "VASP 6.6.1", "in_general": "The crystal is relaxed with density functional theory in VASP, a plane-wave PAW code, using optB88-vdW, a nonlocal van der Waals functional, with spin. DFT starts from a learned potential's guess (PET-MAD or PET-OMat) where that lies near the starting structure, and from the starting structure too where the guess goes far. A few collinear magnetic orders are tried wherever a moment survives, and the relaxation keeps the starting symmetry unless such an order lowers it. All this is at 0 K, for perfectly ordered crystals, without zero-point energy, spin–orbit coupling or a Hubbard U. VASP gives the energies, forces and stresses, and our own optimiser moves the atoms and the cell, with the stress corrected for the finite cutoff."}, "values": {"volume_Å3_per_atom": 31.81, "density_g_per_cm3": 6.33, "formation_energy_eV_per_atom": -1.304, "band_gap_eV": 1.21, "least_direct_gap_eV": 1.21, "magnetic_order": "antiferromagnetic", "net_spin_moment_μB_per_formula_unit": 0.0, "largest_atomic_spin_moment_μB": 6.88}, "structure": {"cell": {"a": 4.31, "b": 15.859, "c": 11.166}, "sites": [["Cs", "4c", 0, 0.2559, 0.25], ["Gd", "4a", 0, 0, 0], ["Hg", "4c", 0, 0.5483, 0.25], ["Se", "4c", 0, 0.9381, 0.25], ["Se", "8f", 0, 0.3761, 0.5402]], "relaxed_in": "optB88-vdW", "starting_structure": "a measured one from the Crystallography Open Database", "before_relaxation": {"space_group": "Cmcm", "cell": {"a": 4.276, "b": 15.877, "c": 11.114}, "sites": [["Cs", "4c", 0, 0.2566, 0.25], ["Gd", "4a", 0, 0, 0], ["Hg", "4c", 0, 0.546, 0.25], ["Se", "4c", 0, 0.9392, 0.25], ["Se", "8f", 0, 0.3772, 0.544]]}}, "measured": ["Measured at 153 K: a = 4.276 Å, b = 15.877 Å and c = 11.114 Å (Mitchell et al., Inorganic Chemistry, 2003; COD 4313801). The relaxed volume is 1.1% larger. In the measured cell, the relaxed fractional coordinates put every atom within 0.05 Å of its measured place."], "notes_on_the_results": {"notes": ["Relaxed CsGdHgSe₃: space group Cmcm, 12 atoms in the primitive cell, 31.81 Å³ per atom, 6.33 g/cm³", "Neighbours: Cs has 8 Se (2 at 3.60, 2 at 3.76 and 4 at 3.81 Å). Gd has 6 Se (4 at 2.95 and 2 at 2.96 Å) [GdSe₆ octahedron, angles 86 to 94°]. Hg has 4 Se (2 at 2.63 and 2 at 2.77 Å) [HgSe₄ tetrahedron, angles 102 to 126°]. Se1 has 2 Hg at 2.77 Å, 2 Gd at 2.96 Å and 2 Cs at 3.60 Å. Se2 has 1 Hg at 2.63 Å, 2 Gd at 2.95 Å and 3 Cs (1 at 3.76 and 2 at 3.81 Å). The shortest Gd–Hg distance is 3.61 Å and Cs–Hg 3.94 Å.", "Formation energy: −1.304 eV per atom, from bcc Cs (space group Im-3m), hcp Gd (space group P6_3/mmc, antiferromagnetic in optB88-vdW, unlike the real metal), β-Hg (space group I4/mmm; optB88-vdW puts this form 26 meV per atom lower than α-Hg) and trigonal Se (space group P3_121).", "Magnetism: antiferromagnetic, with no net moment. Spins are opposed in all of the Gd–Gd pairs at 4.31 Å and in all at 5.58 Å. The spins form alternating (112) layers, 3.3 Å apart. The pairs that Se bridges at over 140° are Gd–Se–Gd at 5.58 Å (141°), all opposed. The moments within atomic spheres, whose radii are about 0.4 of each atom's shortest bond and so grow with it, are Gd ±6.88 μB.", "This is the lowest state found from nine collinear starts. On the structure relaxed from parallel spins, rougher runs with fewer k-points give the states these energies in meV per Gd, by the share of Gd–Gd pairs that are opposed: all at 4.31 Å, half at 5.58 Å and half at 8.22 Å, −5.6; this order (all at 4.31 Å, all at 5.58 Å and half at 8.22 Å), −5.4; all at 4.31 Å, none at 5.58 Å and half at 8.22 Å, −3.7; none at 4.31 Å, all at 5.58 Å and all at 8.22 Å, −2.2; parallel, 0. With the full k-points, and relaxed only where that promised a gain, this state lies 4.8 meV per Gd below parallel spins. Relaxing this order promised next to no gain, so its structure is the one to which the parallel start relaxed. The order that is lowest in the list ends 0.7 meV per Gd above this one. The list leaves out further states, from −2.1 up.", "Band gap (optB88-vdW): 1.21 eV, direct. That is in the zone of the magnetic cell, which is twice as large as the crystal's primitive cell and folds its bands."]}, "run_times": {"this_calculation": ["VASP, optB88-vdW single point, 7 runs (12 atoms, spin-polarised): from 81 s (16 k-points, light settings) to 7.8 min (80 k-points) on 16 vCPUs, summing to 25 min.", "VASP, optB88-vdW single point, 10 runs (24 atoms, spin-polarised): from 3.3 min (12 k-points, light settings) to 18 min (32 k-points) on 32 vCPUs, summing to 1.7 h.", "The learned potential PET-OMat, finite-difference Hessian to precondition DFT's relaxation (12 atoms): 13 s on 4 vCPUs (AMD EPYC).", "VASP, optB88-vdW relaxation (12 atoms, 20 k-points, spin-polarised, 4 steps): 7.4 min on 16 vCPUs (AMD EPYC).", "VASP, optB88-vdW single point with band energies (24 atoms, 40 k-points, bands at 104 k-points, spin-polarised): 46 min on 32 vCPUs (Intel Xeon).", "Together these used 87 vCPU-hours."]}}